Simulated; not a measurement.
{"kind": "the pinning of a ferroelectric domain wall by a point defect", "material": "Hf₀.₅Zr₀.₅O₂ (ordered, in planes that alternate along c)", "phase": "the polar orthorhombic phase (Pca2₁), with its long axis a, its polar and spacer layers of oxygen stacked along b, and its polar axis c. Its non-polar parent is taken as the cubic fluorite", "condition": "on its own relaxed lattice", "wall": "180° wall on (010), with the tetragonal pattern reversed and the polar layers in register, which is locally Pbca", "domains": "B is A under the operation (a,b,−c) about a cation's site of the cubic fluorite. The tetragonal pattern is the oxygen columns' alternating shift along a.", "route": "As the wall moves, the threefold oxygens pass through the cations' plane, into the next tetrahedron along c. A layer that is half switched shears towards the monoclinic phase, and isn't counted as a form of this wall.", "defect": "S in place of O, neutral", "site": "at (0.25, 0.75, 0.25) of the non-polar parent's cell. The oxygen's site has 3 cation neighbours in A and 3 in B", "method": "Plane-wave PAW DFT at 0 K, with no applied field and no zero-point energy, in our DFT code, whose builds are named with the runs below. The main method is r²SCAN+rVV10, on whose forces the structures were relaxed. The periodic cell has 168 sites and two walls, and is 35 Å long. Its vectors are held at the clean cell's, midway through a step. The defect repeats every 7.3 Å along the wall, one to 53 Å², and every energy is for that area. One wall was put at 4 places, 5.0 Å apart. At each, the defect began on its own site, wherever the switching had carried that, and its diffusion wasn't searched. Deep in a domain the defect lies 12.6 Å or more from either wall. Each time DFT relaxed it, the learned potential PET-MAD then relaxed 11 shaken copies, and DFT tried the lowest other forms that it found, and those from the wall's other places, if any. PET-MAD also relaxed up to 12 starts each time with one nearby oxygen moved by about 1 Å. DFT tried up to three low forms from those, and any like forms from the other places, short of a hop, which lowered none of the structures. Switching carries the defect along, and a wall that leaves it behind wasn't calculated. A wall's stated distance leaves out any slide or lean of under a fifth of a step. At its lowest place, the host's moves and any empty site count from a clean cell whose wall lies only about there, which can shift them by 0.1 Å or more. A climbing elastic band joins each place to the next. It began on the clean wall's path, and on another too where PET-MAD found a lower one from other orders of the moving rows. The values in r²SCAN, PBEsol, LDA and HSE06 are single points on the main method's structures, stretched to each one's own lattice, which tend to agree better than separate relaxations would. Our DFT code's energies are on a shifted 2×2×1 k-mesh, at a cutoff of 540 eV (510 in HSE06). Its search for lower electronic states was on for each of those points, which were closed shells, without spin.", "numerical_checks": "For 55 cases in AlN, GaN and ZnO, a cell of 1.5 or 2 times the area, with longer columns, changed 54 bindings by 0.012 eV on average (7% of their mean size, and 0.15 eV at most, though some under 0.04 eV rose by half or more), and one by 0.22 eV, or 46% (GaN's N vacancy with a charge of +3, which took another form in the wider cell). But the barrier through the defect, less the clean wall's, fell in 46 of the 47 that have one, on average by about 100% of its mean size, and in nine enough to change its sign. For three defects in PbTiO₃, at 2.25 times the area, those two changes were 27% and 87%. For six at HfO₂'s Pbca wall, at twice the area, they were 7% and 104%, and for a charged vacancy the second changed sign. At another of HfO₂'s (010) walls three bindings fell by 8 to 38%, most for a charged vacancy that had held the wall partway through a step. So barriers, and such bindings, hold only for the cell that is named. Other walls of fluorites, and the niobates, hadn't been compared so. In 16 cases VASP's bindings on the same structures differed by 4% on average. Three times as many shaken copies changed none of 15 defects in AlN, HfO₂ and PbTiO₃ by over 1 meV, but shakes can miss a lower form altogether. Only fluorites can have had such starts, and the method says if they did. ", "series": ["The 180° wall on (010), with the tetragonal pattern reversed and the polar layers in register, which is locally Pbca, moving so that the threefold oxygens pass through the cations' plane, into the next tetrahedron along c, in Hf₀.₅Zr₀.₅O₂ (ordered, in planes that alternate along c), on its own relaxed lattice, with a defect at (0.25, 0.75, 0.25) of the non-polar parent's cell, in a supercell of 168 sites, changing the defect", "The 180° wall on (010), with the tetragonal pattern reversed and the polar layers in register, which is locally Pbca, moving so that the threefold oxygens pass through the cations' plane, into the next tetrahedron along c, with S in place of O, neutral, at (0.25, 0.75, 0.25) of the non-polar parent's cell, in a supercell of 168 sites, changing the crystal"], "lab_check": "No measured wall energy, barrier or binding energy was found for HfO₂ or ZrO₂, so these values are unchecked. Of the first twelve 180° walls calculated in Hf₀.₅Zr₀.₅O₂, the main method's lowest is the one that is locally Pbca, which is the one that has been imaged (PMC8814215). That is a weak test, since earlier calculations agree. A preprint's line scans find more La at two of HfO₂'s walls than in the domains (arXiv:2603.15041), and our mark, set beforehand, was that La paired with a vacancy binds by over 0.05 eV at more than half of the walls. It does so at four of the six that were calculated, one of them by only 0.07 eV, and the other two give no binding, since the vacancy hops. That too is weak, as it tests only a sign, and our rule for telling a hop was settled after those runs.", "frame": "The wall lies in the xy plane, with the domain A above it and B below, and a step moves it upwards, so that B grows. From the non-polar parent, A's cations are shifted against its anions towards +x, and B's towards −x, and at a 90° wall both towards +z as well. A row is a line of atoms along x.", "meanings": "The binding energy is how far the lowest of the wall's places lies below the defect deep in the domain that it prefers. It's about zero or negative for a defect that repels the wall. It's counted from the named site, and another may be far lower even in a domain. The highest climb is the largest rise from any place to a later one as the wall passes, where steps beyond those calculated are taken to have the clean barrier.", "binding_energy_eV": {"r²SCAN+rVV10": 0.058, "r²SCAN": 0.061, "PBEsol": 0.061, "LDA": 0.059, "HSE06": 0.076}, "energy_deep_in_B_less_that_deep_in_A_eV": {"r²SCAN+rVV10": 0.001, "r²SCAN": 0.0, "PBEsol": 0.0, "LDA": 0.001, "HSE06": 0.0}, "clean_wall's_barrier_eV": {"r²SCAN+rVV10": 0.743, "r²SCAN": 0.774, "PBEsol": 0.729, "LDA": 0.766, "HSE06": 0.849}, "barrier_of_the_step_through_the_defect_upwards_and_downwards_eV": {"r²SCAN+rVV10": [0.672, 0.655], "r²SCAN": [0.707, 0.706], "PBEsol": [0.675, 0.655], "LDA": [0.693, 0.659], "HSE06": [0.772, 0.781]}, "highest_climb_to_pass_the_defect_upwards_and_downwards_eV": {"r²SCAN+rVV10": [0.802, 0.801], "r²SCAN": [0.836, 0.835], "PBEsol": [0.79, 0.79], "LDA": [0.826, 0.825], "HSE06": [0.926, 0.925]}, "agreement": "The methods agree on the sign of the defect's binding energy to the wall, and span 24% of the largest value. The methods agree on the sign of the barrier of the step through the defect, as the mean of its two directions, less the clean wall's, and span 29% of the largest value. The methods agree on the sign of the highest climb to pass the defect, in the harder direction, less the clean wall's barrier, and span 22% of the largest value.", "as_the_wall_passes": {"states": ["defect deep in A", "wall 7.5 Å below the defect", "top of band 1", "wall 2.5 Å below the defect", "top of band 2", "wall 2.5 Å above the defect", "top of band 3", "wall 7.5 Å above the defect", "defect deep in B"], "energies_eV": {"r²SCAN+rVV10": [0.0, -0.007, 0.724, -0.058, 0.614, -0.04, 0.631, -0.005, 0.001], "r²SCAN": [0.0, -0.007, 0.754, -0.061, 0.645, -0.061, 0.641, -0.006, 0.0], "PBEsol": [0.0, -0.007, 0.705, -0.061, 0.614, -0.042, 0.619, -0.005, 0.0], "LDA": [0.0, -0.007, 0.743, -0.059, 0.635, -0.024, 0.671, -0.003, 0.001], "HSE06": [0.0, -0.007, 0.822, -0.067, 0.705, -0.076, 0.7, -0.006, 0.0]}}, "in_r²SCAN+rVV10": {"clean_wall_energy_mJ_per_m2": -31, "single_domain": {"lattice_Å": {"a": 5.251, "b": 5.039, "c": 5.063}, "change_of_polarisation_as_the_wall_passes_by_Berry_phases_µC_per_cm2": 134.4}, "deep_in_A": {"S in place of O": {"distances_to_the_nearest_counter_ions_Å": [2.36, 2.4, 2.52, 2.92], "Bader_charge": -1.16}, "furthest_move_of_a_host_atom": "Hf, by 0.37 Å"}, "deep_in_B": {"S in place of O": {"distances_to_the_nearest_counter_ions_Å": [2.36, 2.4, 2.52, 2.92], "Bader_charge": -1.16}, "furthest_move_of_a_host_atom": "Hf, by 0.37 Å"}, "at_the_lowest_of_the_wall's_places": {"S in place of O": {"distances_to_the_nearest_counter_ions_Å": [2.36, 2.41, 2.53, 2.89], "Bader_charge": -1.16}, "furthest_move_of_a_host_atom": "Hf, by 0.37 Å"}}, "from_the_last_filled_level_to_the_first_empty_one_on_the_k-mesh_deep_in_A_deep_in_B_and_at_the_lowest_place_eV": {"r²SCAN+rVV10": [3.67, 3.67, 3.7], "HSE06": [4.6, 4.59, 4.62], "with_the_walls_and_no_defect": {"r²SCAN+rVV10": 4.6, "HSE06": 5.72}}, "structure_in_r²SCAN+rVV10": {"about": "The atoms within 3.9 Å of the defect at the lowest of the wall's places, in Å from it.", "atoms": ["S 0.000 0.000 0.000", "Hf -0.493 0.802 -2.169", "Hf -0.317 -2.167 0.996", "Zr 2.335 0.280 0.931", "O 1.007 -0.981 2.261", "O 0.200 2.519 -1.029", "O 1.015 1.721 1.878", "O -2.397 1.162 -1.032", "O -2.382 -1.611 -0.022", "Zr -2.766 0.257 0.807", "O -1.549 -0.878 2.325", "O 0.244 -2.796 -0.849", "O -1.540 1.836 1.829", "O 0.863 -0.679 -2.842", "O 2.821 1.138 -0.866", "O 2.855 -1.508 -0.078", "Hf -0.282 0.593 3.181", "Hf -0.266 3.251 0.842", "O -1.669 -0.840 -2.835", "Zr 2.102 -2.239 -1.828"]}, "run_times": ["r²SCAN+rVV10 relaxation of the unit cell in our DFT code, with starts or steps proposed by the learned potential PET-MAD, and its Berry phases (12 atoms): 55 s on 8 vCPUs (AMD EPYC).", "r²SCAN+rVV10 relaxations and elastic bands of a clean wall in our DFT code, with starts or steps proposed by the learned potential PET-MAD (84 atoms): 2,424 s on 8 vCPUs (AMD EPYC).", "r²SCAN+rVV10 single points in our DFT code, with a search for lower electronic states (84 atoms): 437 s on 8 vCPUs (AMD EPYC).", "r²SCAN+rVV10 relaxations and elastic bands of the clean wall in the defect's cell, in our DFT code, with starts or steps proposed by the learned potential PET-MAD (168 atoms): 2,375 s on 16 vCPUs (AMD EPYC).", "r²SCAN+rVV10 relaxations of the defect with the wall at one place, in our DFT code, with starts or steps proposed by the learned potential PET-MAD, 6 runs (168 atoms): 165 to 324 s each on 16 vCPUs (AMD EPYC, Intel Xeon).", "r²SCAN+rVV10 relaxations in our DFT code, where the defect's forms at the wall's places differed, from each other's: 6 s on 16 vCPUs (Intel Xeon).", "a search by the learned potential PET-MAD for forms of the defect with one anion moved far, and r²SCAN+rVV10 relaxations in our DFT code of any low ones, 6 runs: 111 to 192 s each on 16 vCPUs (AMD EPYC, Intel Xeon).", "r²SCAN+rVV10 elastic bands of one step of the wall, in our DFT code, with starts or steps proposed by the learned potential PET-MAD, 3 runs (168 atoms): 1,220 to 1,760 s each on 16 vCPUs (Intel Xeon).", "r²SCAN+rVV10 single points in our DFT code, with a search for lower electronic states, 2 runs (168 atoms): 890 to 1,462 s each on 16 vCPUs (AMD EPYC, Intel Xeon).", "r²SCAN relaxation of the unit cell in our DFT code, with starts or steps proposed by the learned potential PET-MAD, and its Berry phases (12 atoms): 61 s on 8 vCPUs (AMD EPYC).", "r²SCAN single points in our DFT code, with a search for lower electronic states, 2 runs (168 atoms): 510 to 1,292 s each on 16 vCPUs (AMD EPYC).", "PBEsol relaxation of the unit cell in our DFT code, with starts or steps proposed by the learned potential PET-MAD, and its Berry phases (12 atoms): 62 s on 8 vCPUs (AMD EPYC).", "PBEsol single points in our DFT code, with a search for lower electronic states, 2 runs (168 atoms): 117 to 418 s each on 16 vCPUs (AMD EPYC, Intel Xeon).", "LDA relaxation of the unit cell in our DFT code, with starts or steps proposed by the learned potential PET-MAD, and its Berry phases (12 atoms): 55 s on 8 vCPUs (AMD EPYC).", "LDA single points in our DFT code, with a search for lower electronic states, 2 runs (168 atoms): 130 to 535 s each on 16 vCPUs (AMD EPYC, Intel Xeon).", "HSE06 relaxation of the unit cell in our DFT code, with starts or steps proposed by the learned potential PET-MAD (12 atoms): 60 s on 8 vCPUs (AMD EPYC).", "HSE06 single points in our DFT code, with a search for lower electronic states (168 atoms): 93 s on one H200.", "HSE06 single points in our DFT code, with a search for lower electronic states (168 atoms): 11,166 s on 16 vCPUs (AMD EPYC)."]}